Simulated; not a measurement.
{"material": "amorphous Hf₅₀La₃₄Al₁₆ oxynitride with 21% N", "family": "amorphous high-κ oxides", "design": {"base": "Hf", "second": "Al", "second_percent": 16, "third": "La", "third_percent": 34, "fourth": null, "fourth_percent": 0, "nitrogen": 21}, "nominal_atomic_percent": {"Al": 6.19, "Hf": 19.35, "La": 13.16, "N": 12.87, "O": 48.42}, "method": "One cell of this glass, which learned potentials quenched from the melt and DFT then relaxed. One cell's values scatter about the glass's. Springs kept the hot anions from pairing. So fast a quench leaves more disorder than a real glass has, and the composition may really crystallise or unmix. VASP then calculated the cells in r²SCAN+rVV10 at one k-point, without spin. A learned potential proposes how the ions follow a strain or a field, and directions in which it slides are pinned. That can leave one cell's modulus a fifth too high. The moduli are Voigt's averages, an upper bound. Neighbours are counted within 1.32 times the cation's usual distance to its three nearest anions, and their means are over the cations. The mean bond length averages each kind of bond's median. The formation energy is from the elements' crystals and molecules, with no correction. The electrons' responses are plain r²SCAN's. The spectrum is of independent electrons on a finer mesh, with the empty bands raised by HSE06's shift. Tauc's line is fitted where α is 30,000 to 200,000 per cm, and no gap is given where it ends well below the cells' lowest transitions. The index is at 633 nm, from ε∞ in a finite field, with that spectrum's dispersion.", "check_against_measurements": {"summary": "Against measurements on dense films and bulk glasses of oxides and oxynitrides, this method's mean error, and its root-mean-square error in a change, were: density 1% low and 5% (45 cases); Young's modulus 18% low and 21% (29 cases); index 1% high and 3% (34 cases); dielectric constant κ 3% low and 37% (76 cases); Tauc gap 13% low and 23% (31 cases, and 1 with no value). Over amorphous materials of all sorts, they were 1% high and 2% for 50 bond lengths, and 1% high and 13% for 53 coordination numbers. No formation energy or thermal conductivity was compared.", "properties": {"density": {"bar": "met", "least_change_taken_as_resolved": "12%"}, "Young's modulus": {"bar": "missed, with an error in a change of 21% (23% among films), against a bar of 11% and 64% for predicting no change", "least_change_taken_as_resolved": "26%"}, "refractive index": {"bar": "missed, with an error in a change of 4.1% among films, against a bar of 3.5% and 19% for predicting no change", "least_change_taken_as_resolved": "7%"}, "dielectric constant κ": {"bar": "missed, with an error in a change of 37% (45% among films), against a bar of 15% and 90% for predicting no change", "least_change_taken_as_resolved": "57%"}, "Tauc gap": {"bar": "missed, with an error in a change of 23%, against a bar of 9% and 39% for predicting no change", "least_change_taken_as_resolved": "26%"}, "mean bond length": {"bar": "missed, with an error in a change of 2.7% among films, against a bar of 2% and 22% for predicting no change", "least_change_taken_as_resolved": "4%"}, "mean coordination number": {"bar": "missed, with an error in a change of 13% (15% among films), against a bar of 10% and 69% for predicting no change", "least_change_taken_as_resolved": "17%"}}}, "known_limit": "In the comparison with measurements, five of nine films with much La or Zr had a calculated κ of 1.6 to 1.8 times the measured one, though two of LaLuO₃ had a third too little. So a rise in κ that comes from adding either may not be real.", "atoms_in_the_cell": {"Al": 6, "Hf": 20, "La": 13, "N": 13, "O": 49}, "density_g_per_cm3": 7.663, "youngs_modulus_gpa": 116.603, "mean_coordination": 5.769, "mean_bond_length_angstrom": 2.234, "formation_energy_ev_per_atom": -3.219, "static_dielectric_constant": 21.091, "refractive_index": 2.166, "tauc_gap_ev": 4.157, "bulk_modulus_gpa": 117.694, "shear_modulus_gpa": 43.675, "electronic_dielectric_constant": 4.503, "hse06_gap_between_levels_at_gamma_ev": 4.148, "failures": [], "structure_from_the_learned_potential": {"cubic_cell_side_angstrom": 11.227, "positions_angstrom": {"Al": [[4.278, 10.39, 2.875], [0.101, 4.876, 0.889], [10.61, 3.034, 9.758], [1.874, 9.448, 1.016], [5.806, 6.761, 6.525], [2.689, 8.005, 3.654]], "Hf": [[1.762, 6.971, 10.402], [1.024, 1.669, 1.533], [10.647, 7.704, 2.608], [4.138, 8.571, 9.229], [3.205, 2.179, 4.612], [0.949, 2.606, 6.87], [9.601, 0.006, 7.646], [8.228, 1.118, 10.671], [8.296, 5.59, 4.623], [8.714, 2.421, 2.513], [2.518, 3.217, 10.11], [3.449, 4.948, 1.866], [9.263, 2.534, 5.617], [9.34, 10.606, 2.594], [5.719, 7.198, 3.654], [8.957, 8.506, 5.588], [6.06, 3.651, 4.416], [4.314, 9.106, 5.791], [1.846, 10.729, 9.635], [4.835, 5.528, 9.985]], "La": [[4.838, 0.736, 8.314], [3.268, 5.275, 6.93], [10.556, 5.703, 8.145], [6.545, 9.344, 0.535], [7.4, 8.54, 8.54], [1.043, 8.46, 7.042], [0.856, 11.052, 4.818], [7.145, 3.657, 8.225], [0.486, 5.094, 4.364], [6.785, 0.127, 4.937], [5.247, 1.961, 1.44], [10.132, 8.886, 10.521], [7.604, 5.743, 0.778]], "N": [[2.642, 9.044, 10.628], [3.163, 6.742, 8.903], [6.812, 2.198, 3.276], [5.242, 9.265, 3.965], [0.954, 3.34, 8.783], [2.421, 9.103, 5.173], [10.749, 1.27, 6.494], [6.789, 5.327, 3.355], [7.675, 4.023, 5.808], [9.848, 7.014, 4.398], [1.523, 1.682, 3.422], [4.388, 6.827, 5.359], [7.226, 7.213, 5.477]], "O": [[10.528, 9.794, 6.21], [8.124, 1.478, 6.965], [0.712, 8.091, 0.866], [8.167, 2.857, 0.64], [0.083, 10.439, 8.796], [1.275, 11.078, 0.532], [9.132, 1.054, 4.102], [6.581, 1.677, 9.783], [3.779, 6.757, 2.703], [4.966, 10.879, 1.332], [2.849, 1.228, 9.59], [2.384, 1.256, 6.246], [11.073, 9.74, 3.112], [8.287, 7.623, 10.486], [9.249, 8.901, 1.504], [7.873, 0.124, 1.213], [6.522, 7.552, 1.819], [4.289, 0.742, 3.66], [0.239, 5.619, 10.553], [10.645, 3.937, 6.246], [4.16, 3.605, 3.24], [4.111, 3.719, 9.084], [5.613, 5.534, 7.753], [9.34, 7.6, 7.444], [5.42, 7.455, 10.377], [9.318, 4.063, 9.146], [0.396, 7.68, 9.148], [8.063, 10.05, 6.835], [4.845, 2.83, 5.819], [9.85, 1.46, 9.535], [0.07, 3.164, 0.246], [8.502, 10.491, 9.63], [10.102, 5.867, 1.701], [5.304, 8.234, 7.465], [2.974, 9.967, 8.105], [5.133, 10.872, 6.406], [2.852, 5.23, 11.062], [1.409, 4.683, 2.08], [2.073, 3.749, 5.518], [2.806, 9.432, 2.475], [2.824, 2.542, 0.8], [8.273, 9.739, 4.039], [5.55, 10.064, 9.539], [5.103, 4.644, 0.735], [1.188, 7.155, 3.415], [1.1, 6.205, 6.533], [6.765, 5.012, 10.014], [10.236, 1.134, 1.757], [9.534, 3.791, 3.736]]}}, "structure_relaxed_by_dft": {"cubic_cell_side_angstrom": 11.211, "positions_angstrom": {"Al": [[4.274, 10.368, 2.86], [0.092, 4.86, 0.891], [10.591, 3.019, 9.747], [1.87, 9.439, 1.014], [5.786, 6.763, 6.505], [2.693, 7.967, 3.647]], "Hf": [[1.761, 6.966, 10.413], [1.045, 1.68, 1.53], [10.626, 7.699, 2.596], [4.124, 8.566, 9.216], [3.216, 2.168, 4.611], [0.949, 2.612, 6.852], [9.581, 0.006, 7.643], [8.205, 1.12, 10.649], [8.294, 5.58, 4.618], [8.723, 2.418, 2.515], [2.509, 3.237, 10.1], [3.441, 4.903, 1.853], [9.246, 2.526, 5.616], [9.334, 10.604, 2.589], [5.719, 7.182, 3.636], [8.944, 8.5, 5.572], [6.035, 3.647, 4.41], [4.294, 9.108, 5.781], [1.84, 10.729, 9.629], [4.833, 5.526, 9.959]], "La": [[4.801, 0.753, 8.295], [3.275, 5.251, 6.917], [10.538, 5.689, 8.145], [6.544, 9.331, 0.522], [7.377, 8.525, 8.509], [1.034, 8.444, 7.046], [0.835, 11.04, 4.814], [7.114, 3.637, 8.202], [0.487, 5.101, 4.363], [6.768, 0.11, 4.919], [5.276, 1.957, 1.422], [10.11, 8.867, 10.5], [7.596, 5.727, 0.749]], "N": [[2.632, 9.034, 10.609], [3.157, 6.732, 8.888], [6.82, 2.185, 3.302], [5.238, 9.259, 3.962], [0.946, 3.321, 8.765], [2.402, 9.093, 5.159], [10.731, 1.269, 6.488], [6.78, 5.318, 3.351], [7.663, 4.016, 5.799], [9.854, 7.013, 4.403], [1.532, 1.677, 3.425], [4.363, 6.825, 5.34], [7.219, 7.209, 5.467]], "O": [[10.505, 9.788, 6.21], [8.115, 1.481, 6.972], [0.713, 8.077, 0.861], [8.136, 2.855, 0.656], [0.075, 10.421, 8.789], [1.286, 11.072, 0.529], [9.136, 1.034, 4.093], [6.545, 1.676, 9.776], [3.777, 6.712, 2.694], [4.96, 10.87, 1.322], [2.831, 1.245, 9.605], [2.381, 1.25, 6.239], [11.066, 9.731, 3.084], [8.28, 7.594, 10.455], [9.229, 8.893, 1.497], [7.866, 0.152, 1.224], [6.5, 7.538, 1.805], [4.293, 0.729, 3.658], [0.242, 5.6, 10.538], [10.627, 3.929, 6.246], [4.175, 3.586, 3.247], [4.089, 3.723, 9.039], [5.618, 5.552, 7.751], [9.332, 7.59, 7.443], [5.415, 7.447, 10.362], [9.295, 4.038, 9.129], [0.406, 7.661, 9.146], [8.041, 10.041, 6.823], [4.842, 2.842, 5.851], [9.838, 1.445, 9.524], [0.063, 3.154, 0.243], [8.474, 10.47, 9.637], [10.078, 5.858, 1.697], [5.285, 8.232, 7.445], [2.962, 9.966, 8.102], [5.119, 10.867, 6.397], [2.858, 5.228, 11.044], [1.402, 4.65, 2.075], [2.084, 3.749, 5.489], [2.812, 9.4, 2.467], [2.848, 2.58, 0.814], [8.263, 9.718, 4.026], [5.533, 10.057, 9.522], [5.102, 4.619, 0.722], [1.188, 7.135, 3.389], [1.106, 6.187, 6.537], [6.756, 4.991, 9.991], [10.247, 1.141, 1.768], [9.538, 3.792, 3.739]]}}, "run_times": ["melt and quench on the learned potential PET-MAD-S 1.6, 6 runs (98 to 103 atoms): 4,835 to 5,690 s each on 4 vCPUs (Intel Xeon).", "r²SCAN+rVV10 relaxation in VASP, 6 runs (98 to 103 atoms): 346 to 2,020 s each on 16 vCPUs (AMD EPYC, Intel Xeon).", "r²SCAN response to a field in VASP, 4 runs (98 to 103 atoms): 1,861 to 6,482 s each on 16 vCPUs (AMD EPYC).", "r²SCAN+rVV10 force constants in VASP, 4 runs (98 to 103 atoms): 785 to 1,415 s each on 16 vCPUs (AMD EPYC, Intel Xeon).", "r²SCAN+rVV10 elastic constants in VASP, 6 runs (98 to 103 atoms): 1,765 to 3,011 s each on 16 vCPUs (AMD EPYC, Intel Xeon).", "HSE06 levels in VASP, 4 runs (98 to 103 atoms): 319 to 1,129 s each on 16 vCPUs (AMD EPYC, Intel Xeon).", "r²SCAN optical spectrum in VASP, 4 runs (98 to 103 atoms): 678 to 1,276 s each on 16 vCPUs (AMD EPYC, Intel Xeon)."]}